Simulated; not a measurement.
{"formula": "Sr2Pt3InGa4", "space_group": "P-4m2", "property": "relaxed structure and formation energy", "method": {"name": "r²SCAN", "program": "our DFT code", "known_error": "On alloys and other crystals with few anions or none in our tests, it missed measured formation enthalpies by 0.05 eV per atom and volumes by 1.5% on average. Its competing phases and elements may have used any of our builds. Put on one zero, their energies agreed within 0.13 meV per atom in nine of ten, but about one magnetic run in fifty ended in another state."}, "notes": ["A learned potential took the relaxation's first steps, and DFT finished it. No distortion of lower symmetry was looked for, except any that an order of spins or orbitals brings, so the crystal may be unstable against one.", "The values with spin–orbit coupling rest on a further run, with no atom moved. All the others leave it out. In our tests on six compounds, our DFT code and VASP differed by 0.01 eV per atom on average in the coupling's effect on the formation energy.", "The hull is built from a list of measured and predicted phases of these elements, in the same method. Most of those were relaxed by a learned potential and then loosely by DFT, which in a few left the potential's cell as it was.", "In our tests the cohesive energies of 22 transition metals missed by 0.4 eV per atom on average, and a compound carries its elements' errors in proportion.", "The states at the Fermi level are averaged over about 0.1 eV.", "A label such as Pt1 counts that element's sites, in the structure's order.", "The formation energy is relative to fcc Sr (ferromagnetic in r²SCAN, unlike the real metal; the moments lower that metal by about 8 meV per Sr atom), fcc Pt, tetragonal In and α-Ga.", "Our list of phases has no other structure of this formula, so none was compared."], "values": {"formation_energy_eV_per_atom": -0.813, "energy_above_hull_meV_per_atom": 32, "cohesive_energy_eV_per_atom": 4.25, "band_gap_eV": 0.0, "states_at_fermi_level_per_eV_per_atom": 0.48, "unenhanced_sommerfeld_coefficient_mJ_per_K2_per_mol_of_atoms": 1.13, "density_g_per_cm3": 9.29, "volume_Å3_per_atom": 20.62, "magnetic_order": "none", "formation_energy_with_spin_orbit_eV_per_atom": -0.794, "band_gap_with_spin_orbit_eV": 0.0, "states_at_fermi_level_with_spin_orbit_per_eV_per_atom": 0.45, "dimensions_of_bonding": 3, "is_polar": false, "nearest_neighbours_Å": {"Pt–Ga": 2.52, "In–Ga": 2.69, "Sr–Ga": 3.32}, "neighbours": {"Sr": "8 Ga (4 at 3.32 and 4 at 3.41 Å), 6 Pt (4 at 3.35 and 2 at 3.55 Å) and 2 In at 3.55 Å", "Pt1": "4 Ga at 2.69 Å, 4 In at 3.09 Å and 4 Sr at 3.55 Å [distorted cuboctahedron]", "Pt2": "5 Ga (1 at 2.52 and 4 at 2.55 Å) and 4 Sr at 3.35 Å", "In": "4 Ga at 2.69 Å, 4 Pt at 3.09 Å and 4 Sr at 3.55 Å [distorted cuboctahedron]", "Ga1 and Ga2": "4 Pt at 2.55 Å, 4 Ga at 3.09 Å and 4 Sr at 3.41 Å", "Ga3": "3 Pt (1 at 2.52 and 2 at 2.69 Å), 2 In at 2.69 Å and 4 Sr at 3.32 Å"}, "lowest_mixture_of_other_formulas": [{"formula": "Sr2Pt3Ga5", "space_group": "Ibam", "share_of_atoms": 0.75, "formation_energy_eV_per_atom": -0.857, "structure_is_from": "Alexandria"}, {"formula": "SrPtIn2", "space_group": "Cmcm", "share_of_atoms": 0.15, "formation_energy_eV_per_atom": -0.8, "structure_is_from": "the Materials Project"}, {"formula": "SrPt2Ga2", "space_group": "P4/nmm", "share_of_atoms": 0.062, "formation_energy_eV_per_atom": -0.935, "structure_is_from": "Alexandria"}, {"formula": "PtIn2", "space_group": "Fm-3m", "share_of_atoms": 0.037, "formation_energy_eV_per_atom": -0.608, "structure_is_from": "the Materials Project"}], "energy_above_that_mixture_meV_per_atom": 32}, "structure": {"cell": {"a": 4.363, "c": 10.834}, "sites": [["Sr", "2g", 0, 0.5, 0.2579], ["Pt", "1a", 0, 0, 0], ["Pt", "2g", 0, 0.5, 0.6221], ["In", "1b", 0.5, 0.5, 0], ["Ga", "1c", 0.5, 0.5, 0.5], ["Ga", "1d", 0, 0, 0.5], ["Ga", "2g", 0, 0.5, 0.8548]], "relaxed_in": "r²SCAN", "before_relaxation": {"source": "a calculated one from the Alexandria database", "space_group": "P-4m2", "cell": {"a": 4.382, "c": 11.028}, "sites": [["Sr", "2g", 0, 0.5, 0.2578], ["Pt", "1a", 0, 0, 0], ["Pt", "2g", 0, 0.5, 0.6235], ["In", "1b", 0.5, 0.5, 0], ["Ga", "1c", 0.5, 0.5, 0.5], ["Ga", "1d", 0, 0, 0.5], ["Ga", "2g", 0, 0.5, 0.8542]]}}, "notes_on_the_results": {"notes": ["No lower state came from starting with parallel or opposed spins."]}, "run_times": {"relaxation_and_ground_state": ["The learned potential PET-MAD, first guess at the structure, which DFT may not use (10 atoms): 14 s on 4 vCPUs (AMD EPYC).", "Our DFT code, r²SCAN single point, 10 runs: from 11 s (10 atoms, 144 k-points, light settings) to 36 s (20 atoms, 72 k-points, spin-polarised, light settings) on 4 vCPUs (AMD EPYC), summing to 3.9 min.", "Our DFT code, r²SCAN single point (20 atoms, 72 k-points, spin-polarised, light settings): 18 s on 16 vCPUs (AMD EPYC).", "Our DFT code, r²SCAN relaxation, 2 runs (10 atoms, 5 steps): 14 s (432 k-points) and 16 s (196 k-points) on 16 vCPUs (AMD EPYC).", "Our DFT code, r²SCAN single point with band energies (10 atoms, 256 k-points, bands at 121 k-points): 16 s on 16 vCPUs (AMD EPYC).", "Our DFT code, r²SCAN single point with density of states (10 atoms, 147 k-points, 1,176-point k-mesh for the density of states): 13 s on 16 vCPUs (AMD EPYC).", "Our DFT code, r²SCAN+SOC single point with density of states (10 atoms, 147 k-points, 1,176-point k-mesh for the density of states): 39 s on 16 vCPUs (AMD EPYC).", "Together these used 47 vCPU-minutes."]}}